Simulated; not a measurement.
{"pair": "Cl–Co", "atomic_numbers": [17, 27], "series": ["Short-range repulsion between Cl and another atom", "Short-range repulsion between Co and another atom"], "about": "The energy of two neutral atoms as they're pushed together, over that of the separate atoms in the same method. It sets how an ion scatters and slows in plasma etching, sputtering and implantation. Each value is that of the lowest electronic state found with the nuclei at rest. A real collision can be too fast to stay in that state, and can eject electrons, and in a solid the neighbours change the last few eV.", "method": "All-electron calculations in PySCF, spin-unrestricted, with scalar relativity (spin-free X2C), Gaussian nuclei, density fitting and no spin–orbit coupling. The basis is Dyall's uncontracted all-electron triple-zeta one, to which we added even-tempered diffuse functions, and d and f functions in its gaps. It has no counterpoise correction. Of the functionals, r²SCAN is the main one, and only ωB97M-V has a term for dispersion.", "search": "At each distance r²SCAN searched the spins and the numbers of filled σ, π, δ and φ orbitals, in the like double-zeta basis, with real orbitals and the symmetry C2v. It moved one electron at a time, tried the neighbouring distances' configurations and orbitals, and tried opposite spins on the two atoms. The other methods ranked up to twelve of its configurations within 2 eV of its lowest, in that basis. Its own lowest few and each of theirs were then run in the triple-zeta basis, where each method gives its lowest. They all start from r²SCAN's orbitals, so they can miss a state that it puts higher or lacks, as where Hartree–Fock would part the two spins further, or slide into another of the same symmetry. No solution's stability was tested, so one may be a saddle point, and too high. For each free atom, up to eight within 2 eV were run in every method. A d-block atom was also run from every high-spin filling of its s and d orbitals, and of their hybrids. Under about 100 eV, Hartree–Fock then made a like search of its own for the pair, and gives the lower of its two results. MP2 and CCSD(T) weren't run on that search's states.", "correlated_methods": "CCSD(T) is unrestricted MP2 in the triple-zeta basis, plus the difference between CCSD(T) and MP2 in the double-zeta one, without its highest empty orbitals. For the pair it's the lowest over the configurations that are lowest in r²SCAN, ωB97M-V or MP2. A run with an amplitude over 0.6 has broken down, and isn't counted, for the pair or for an atom. CCSD(T) also needs the same Hartree–Fock determinant in both bases. So under 100 eV it isn't given where a jump in the difference between their MP2 correlation energies suggests otherwise, as at about 0.2% of points. MP2 and CCSD(T) correlate the outer 32 of the 44 electrons, and are given only at distances where a gap still lies between those and the rest. In MP2 tests of four heavy pairs that freeze shallow shells, that raised the repulsion by up to 4% at 20 to 110 eV, and by up to 16% at a few eV.", "formulas": "ZBL, Kr–C and Molière aren't calculations of this pair. They're the general screened Coulomb formulas that simulators of sputtering and implantation use, with the last two on Firsov's screening length, as in SDTrimSP's manual (Mutzke et al., report IPP 2019-02).", "numerical_checks": "A sample of 89 pairs was searched again, about twice as widely. Atoms with open d shells are the hardest to search, and there is one such atom in 39 of those pairs, and two in 14. Of the sample's 1845 distances, the second search was over 0.05 eV lower at 5 (at worst by 0.08 eV, for Mg–La at 2.2 Å, or 4% of its energy of 2.11 eV), and the first at 4 (at worst by 0.12 eV, for Br–Zr at 2 Å, or 7.1% of its energy of -1.67 eV). At 24 test geometries of 12 pairs, a much finer grid, exact integrals on the same density, and dropping fewer nearly dependent functions each moved r²SCAN's repulsion by at most 0.004 eV, and at most 0.7%.", "lab_check": "This sort of pair hasn't been checked against measurements, which we have only for pairs of noble gases. Pairs of noble gases missed our check against 26 curves of 14 pairs, which were fitted to the scattering of fast beams between 1954 and 1974, and mostly come from one review (Leonas, Sov. Phys. Usp. 15, 266 (1973)). At the middles of those curves, from 0.4 to 78 eV, r²SCAN's closest approach is off by a mean 5.4% (the mark was 5%, the signed mean is +3.7% and the worst 13%), CCSD(T)'s by 5.4% and the ZBL formula's by 9.7%. In its changes between pairs, of a mean 0.61 Å, r²SCAN is off by 21% (the mark was a third), with the right sign in 219 of the 222 over 0.1 Å.", "doubts": ["CCSD(T) puts the free Co atom's configuration that is lowest in r²SCAN 0.6 eV over another. So the two methods' curves end in unlike atoms, and r²SCAN's last few eV are less sure, as are the formulas' errors against them."], "free_atoms_in_r²SCAN": {"Cl": {"spin": 1, "highest_filled_level_eV": -8.44}, "Co": {"spin": 3, "highest_filled_level_eV": -4.22}}, "energies_eV": [{"distance_Å": 0.2, "r²SCAN": 8740.6, "LDA": 8722.0, "PBE0": 8737.5, "ωB97M-V": 8741.7, "Hartree–Fock": 8750.3, "MP2": 8743.4, "CCSD(T)": 8743.9, "ZBL": 8593.1, "Kr–C": 8724.1, "Molière": 8440.4}, {"distance_Å": 0.25, "r²SCAN": 5468.6, "LDA": 5454.0, "PBE0": 5465.7, "ωB97M-V": 5469.5, "Hartree–Fock": 5474.2, "MP2": 5469.7, "CCSD(T)": 5469.9, "ZBL": 5342.5, "Kr–C": 5494.3, "Molière": 5407.4}, {"distance_Å": 0.3, "r²SCAN": 3571.2, "LDA": 3559.3, "PBE0": 3569.5, "ωB97M-V": 3573.0, "Hartree–Fock": 3577.4, "MP2": 3572.3, "CCSD(T)": 3573.3, "ZBL": 3512.5, "Kr–C": 3660.2, "Molière": 3696.7}, {"distance_Å": 0.35, "r²SCAN": 2399.6, "LDA": 2388.4, "PBE0": 2398.3, "ωB97M-V": 2400.9, "Hartree–Fock": 2407.4, "MP2": 2400.3, "CCSD(T)": 2401.5, "ZBL": 2406.9, "Kr–C": 2536.9, "Molière": 2645.8}, {"distance_Å": 0.4, "r²SCAN": 1661.3, "LDA": 1651.6, "PBE0": 1660.0, "ωB97M-V": 1662.3, "Hartree–Fock": 1666.9, "MP2": 1661.5, "CCSD(T)": 1662.4, "ZBL": 1703.5, "Kr–C": 1811.6, "Molière": 1957.5}, {"distance_Å": 0.45, "r²SCAN": 1190.2, "LDA": 1181.8, "PBE0": 1189.1, "ωB97M-V": 1191.2, "Hartree–Fock": 1195.1, "MP2": 1190.3, "CCSD(T)": 1191.1, "ZBL": 1237.6, "Kr–C": 1324.7, "Molière": 1484.0}, {"distance_Å": 0.5, "r²SCAN": 880.4, "LDA": 873.3, "PBE0": 879.7, "ωB97M-V": 881.4, "Hartree–Fock": 885.1, "MP2": 880.5, "CCSD(T)": 881.3, "ZBL": 918.6, "Kr–C": 987.8, "Molière": 1145.7}, {"distance_Å": 0.6, "r²SCAN": 503.7, "LDA": 498.2, "PBE0": 503.8, "ωB97M-V": 505.0, "Hartree–Fock": 510.3, "MP2": 503.5, "CCSD(T)": 504.9, "ZBL": 532.5, "Kr–C": 575.8, "Molière": 710.0}, {"distance_Å": 0.7, "r²SCAN": 277.4, "LDA": 272.8, "PBE0": 277.6, "ωB97M-V": 278.5, "Hartree–Fock": 283.9, "MP2": 276.0, "CCSD(T)": 278.2, "ZBL": 325.2, "Kr–C": 352.7, "Molière": 455.9}, {"distance_Å": 0.8, "r²SCAN": 155.6, "LDA": 151.7, "PBE0": 155.9, "ωB97M-V": 156.6, "Hartree–Fock": 162.1, "MP2": 153.8, "CCSD(T)": 156.2, "ZBL": 206.3, "Kr–C": 224.5, "Molière": 299.7}, {"distance_Å": 0.9, "r²SCAN": 92.11, "LDA": 88.5, "PBE0": 92.43, "ωB97M-V": 92.93, "Hartree–Fock": 98.63, "MP2": 90.09, "CCSD(T)": 92.56, "ZBL": 134.9, "Kr–C": 147.2, "Molière": 200.4}, {"distance_Å": 1.0, "r²SCAN": 57.28, "LDA": 54.12, "PBE0": 57.77, "ωB97M-V": 58.4, "Hartree–Fock": 64.22, "MP2": 55.42, "CCSD(T)": 58.1, "ZBL": 90.28, "Kr–C": 98.8, "Molière": 135.8}, {"distance_Å": 1.1, "r²SCAN": 35.41, "LDA": 32.52, "PBE0": 36.07, "ωB97M-V": 36.68, "Hartree–Fock": 42.85, "MP2": 34.25, "CCSD(T)": 36.4, "ZBL": 61.66, "Kr–C": 67.53, "Molière": 92.94}, {"distance_Å": 1.2, "r²SCAN": 21.42, "LDA": 18.76, "PBE0": 22.1, "ωB97M-V": 22.62, "Hartree–Fock": 28.64, "MP2": 20.66, "CCSD(T)": 22.42, "ZBL": 42.85, "Kr–C": 46.83, "Molière": 64.16}, {"distance_Å": 1.3, "r²SCAN": 12.25, "LDA": 9.817, "PBE0": 12.91, "ωB97M-V": 13.36, "Hartree–Fock": 18.75, "MP2": 11.84, "CCSD(T)": 13.2, "ZBL": 30.25, "Kr–C": 32.85, "Molière": 44.6}, {"distance_Å": 1.4, "r²SCAN": 6.191, "LDA": 3.982, "PBE0": 6.791, "ωB97M-V": 7.173, "Hartree–Fock": 11.96, "MP2": 5.953, "CCSD(T)": 7.054, "ZBL": 21.65, "Kr–C": 23.26, "Molière": 31.19}, {"distance_Å": 1.5, "r²SCAN": 2.167, "LDA": 0.243, "PBE0": 2.732, "ωB97M-V": 2.965, "Hartree–Fock": 7.024, "MP2": 2.034, "CCSD(T)": 2.982, "ZBL": 15.71, "Kr–C": 16.59, "Molière": 21.92}, {"distance_Å": 1.6, "r²SCAN": -0.528, "LDA": -2.077, "PBE0": -0.001, "ωB97M-V": 0.169, "Hartree–Fock": 3.444, "MP2": -0.51, "CCSD(T)": 0.345, "ZBL": 11.53, "Kr–C": 11.91, "Molière": 15.48}, {"distance_Å": 1.8, "r²SCAN": -3.172, "LDA": -4.212, "PBE0": -2.727, "ωB97M-V": -2.654, "Hartree–Fock": -0.559, "MP2": -3.04, "CCSD(T)": -2.286, "ZBL": 6.421, "Kr–C": 6.225, "Molière": 7.802}], "closest_approach": {"about": "The turning point of a head-on collision with that energy in the centre-of-mass frame, by interpolating each method's energies.", "values": [{"energy_eV": 1, "distance_Å": {"r²SCAN": 1.538, "LDA": 1.476, "PBE0": 1.558, "ωB97M-V": 1.565, "Hartree–Fock": 1.688, "MP2": 1.535, "CCSD(T)": 1.57, "ZBL": 2.53, "Kr–C": 2.387, "Molière": 2.42}, "formulas'_errors_in_%_of_r²SCAN's_distance": {"ZBL": 64.5, "Kr–C": 55.2, "Molière": 57.4}, "of_the_methods_but_Hartree–Fock": {"spread_in_%_of_r²SCAN's_distance": 6.2, "against_ZBL": "all stop the atoms closer together"}}, {"energy_eV": 3, "distance_Å": {"r²SCAN": 1.476, "LDA": 1.422, "PBE0": 1.492, "ωB97M-V": 1.499, "Hartree–Fock": 1.614, "MP2": 1.471, "CCSD(T)": 1.499, "ZBL": 2.082, "Kr–C": 2.031, "Molière": 2.085}, "formulas'_errors_in_%_of_r²SCAN's_distance": {"ZBL": 41.0, "Kr–C": 37.6, "Molière": 41.3}, "of_the_methods_but_Hartree–Fock": {"spread_in_%_of_r²SCAN's_distance": 5.2, "against_ZBL": "all stop the atoms closer together"}}, {"energy_eV": 10, "distance_Å": {"r²SCAN": 1.333, "LDA": 1.297, "PBE0": 1.343, "ωB97M-V": 1.349, "Hartree–Fock": 1.436, "MP2": 1.327, "CCSD(T)": 1.347, "ZBL": 1.647, "Kr–C": 1.653, "Molière": 1.727}, "formulas'_errors_in_%_of_r²SCAN's_distance": {"ZBL": 23.6, "Kr–C": 24.1, "Molière": 29.6}, "of_the_methods_but_Hartree–Fock": {"spread_in_%_of_r²SCAN's_distance": 3.9, "against_ZBL": "all stop the atoms closer together"}}, {"energy_eV": 30, "distance_Å": {"r²SCAN": 1.134, "LDA": 1.115, "PBE0": 1.138, "ωB97M-V": 1.142, "Hartree–Fock": 1.189, "MP2": 1.127, "CCSD(T)": 1.141, "ZBL": 1.302, "Kr–C": 1.326, "Molière": 1.411}, "formulas'_errors_in_%_of_r²SCAN's_distance": {"ZBL": 14.9, "Kr–C": 17.0, "Molière": 24.5}, "of_the_methods_but_Hartree–Fock": {"spread_in_%_of_r²SCAN's_distance": 2.4, "against_ZBL": "all stop the atoms closer together"}}, {"energy_eV": 100, "distance_Å": {"r²SCAN": 0.884, "LDA": 0.876, "PBE0": 0.884, "ωB97M-V": 0.885, "Hartree–Fock": 0.897, "MP2": 0.88, "CCSD(T)": 0.884, "ZBL": 0.974, "Kr–C": 0.997, "Molière": 1.081}, "formulas'_errors_in_%_of_r²SCAN's_distance": {"ZBL": 10.2, "Kr–C": 12.8, "Molière": 22.3}, "of_the_methods_but_Hartree–Fock": {"spread_in_%_of_r²SCAN's_distance": 1.0, "against_ZBL": "all stop the atoms closer together"}}, {"energy_eV": 300, "distance_Å": {"r²SCAN": 0.687, "LDA": 0.684, "PBE0": 0.687, "ωB97M-V": 0.687, "Hartree–Fock": 0.69, "MP2": 0.686, "CCSD(T)": 0.687, "ZBL": 0.717, "Kr–C": 0.735, "Molière": 0.8}, "formulas'_errors_in_%_of_r²SCAN's_distance": {"ZBL": 4.4, "Kr–C": 7.0, "Molière": 16.5}, "of_the_methods_but_Hartree–Fock": {"spread_in_%_of_r²SCAN's_distance": 0.5, "against_ZBL": "all stop the atoms closer together"}}, {"energy_eV": 1000, "distance_Å": {"r²SCAN": 0.4785, "LDA": 0.4772, "PBE0": 0.4783, "ωB97M-V": 0.4786, "Hartree–Fock": 0.4793, "MP2": 0.4785, "CCSD(T)": 0.4786, "ZBL": 0.4854, "Kr–C": 0.4978, "Molière": 0.527}, "formulas'_errors_in_%_of_r²SCAN's_distance": {"ZBL": 1.5, "Kr–C": 4.0, "Molière": 10.2}, "of_the_methods_but_Hartree–Fock": {"spread_in_%_of_r²SCAN's_distance": 0.3, "against_ZBL": "all stop the atoms closer together"}}, {"energy_eV": 3000, "distance_Å": {"r²SCAN": 0.3215, "LDA": 0.321, "PBE0": 0.3214, "ωB97M-V": 0.3215, "Hartree–Fock": 0.3218, "MP2": 0.3215, "CCSD(T)": 0.3216, "ZBL": 0.3203, "Kr–C": 0.3266, "Molière": 0.3305}, "formulas'_errors_in_%_of_r²SCAN's_distance": {"ZBL": -0.4, "Kr–C": 1.6, "Molière": 2.8}, "of_the_methods_but_Hartree–Fock": {"spread_in_%_of_r²SCAN's_distance": 0.2, "against_ZBL": "all stop the atoms farther apart"}}]}, "momentum_transfer_cross_section": {"about": "The classical scattering integral of 1 − cos θ over the impact area, at that energy in the centre-of-mass frame, by our own quadrature. A calculated curve counts only where it's positive, so the pair's attraction is left out. The nuclear stopping is the energy that the moving atom loses to one at rest, integrated over the impact area, and so is that area times half its loss in a head-on collision. It's for the elements' mean masses, and leaves out electronic stopping.", "values": [{"energy_eV": 100, "area_Å²": {"r²SCAN": 2.92, "LDA": 2.86, "PBE0": 2.93, "ωB97M-V": 2.94, "Hartree–Fock": 3.07, "MP2": 2.88, "CCSD(T)": 2.93, "ZBL": 3.58, "Kr–C": 3.75, "Molière": 4.35}, "formulas'_errors_in_%_of_r²SCAN's_area": {"ZBL": 22.5, "Kr–C": 28.4, "Molière": 49.1}, "nuclear_stopping": {"Cl on Co": {"energy_in_the_laboratory_eV": 160, "eV_Å²": {"r²SCAN": 219.0, "ZBL": 269.0}}, "Co on Cl": {"energy_in_the_laboratory_eV": 266, "eV_Å²": {"r²SCAN": 364.0, "ZBL": 447.0}}}}, {"energy_eV": 300, "area_Å²": {"r²SCAN": 1.77, "LDA": 1.75, "PBE0": 1.77, "ωB97M-V": 1.77, "Hartree–Fock": 1.79, "MP2": 1.76, "CCSD(T)": 1.77, "ZBL": 2.01, "Kr–C": 2.11, "Molière": 2.5}, "formulas'_errors_in_%_of_r²SCAN's_area": {"ZBL": 13.7, "Kr–C": 19.5, "Molière": 41.8}, "nuclear_stopping": {"Cl on Co": {"energy_in_the_laboratory_eV": 480, "eV_Å²": {"r²SCAN": 398.0, "ZBL": 453.0}}, "Co on Cl": {"energy_in_the_laboratory_eV": 799, "eV_Å²": {"r²SCAN": 662.0, "ZBL": 753.0}}}}, {"energy_eV": 1000, "area_Å²": {"r²SCAN": 0.934, "LDA": 0.929, "PBE0": 0.933, "ωB97M-V": 0.935, "Hartree–Fock": 0.937, "MP2": 0.934, "CCSD(T)": 0.935, "ZBL": 0.966, "Kr–C": 1.02, "Molière": 1.18}, "formulas'_errors_in_%_of_r²SCAN's_area": {"ZBL": 3.4, "Kr–C": 8.8, "Molière": 26.1}, "nuclear_stopping": {"Cl on Co": {"energy_in_the_laboratory_eV": 1602, "eV_Å²": {"r²SCAN": 702.0, "ZBL": 725.0}}, "Co on Cl": {"energy_in_the_laboratory_eV": 2662, "eV_Å²": {"r²SCAN": 1170.0, "ZBL": 1210.0}}}}, {"energy_eV": 3000, "area_Å²": {"r²SCAN": 0.441, "LDA": 0.439, "PBE0": 0.441, "ωB97M-V": 0.441, "Hartree–Fock": 0.442, "MP2": 0.441, "CCSD(T)": 0.441, "ZBL": 0.445, "Kr–C": 0.466, "Molière": 0.501}, "formulas'_errors_in_%_of_r²SCAN's_area": {"ZBL": 0.9, "Kr–C": 5.6, "Molière": 13.7}, "nuclear_stopping": {"Cl on Co": {"energy_in_the_laboratory_eV": 4805, "eV_Å²": {"r²SCAN": 994.0, "ZBL": 1000.0}}, "Co on Cl": {"energy_in_the_laboratory_eV": 7987, "eV_Å²": {"r²SCAN": 1650.0, "ZBL": 1670.0}}}}]}, "electronic_states": {"about": "In r²SCAN. The screening is the energy as a share of the bare nuclei's repulsion. The spin is the excess of electrons with one spin over those with the other, or 2S. Where S² is well over S(S + 1), the determinant mixes several spin states, and its spin needn't be the true ground state's. Other methods' spins are given where their lowest configuration's differs. A dipole is positive if the second atom's end is. The next configuration's energy is over the lowest's, and is given only where one that was run lies within 1 eV. It has to differ in its numbers of σ, π, δ or φ electrons, or of doubly filled orbitals.", "values": [{"distance_Å": 0.2, "screening": 0.264, "electrons": "20 σ, 20 π, 4 δ", "spin": 0, "S²": 0.0, "highest_filled_level_eV": -3.7, "dipole_D": -3.6, "starts_tried": 8}, {"distance_Å": 0.25, "screening": 0.207, "electrons": "20 σ, 20 π, 4 δ", "spin": 0, "S²": 0.0, "highest_filled_level_eV": -5.45, "dipole_D": -5.1, "starts_tried": 9}, {"distance_Å": 0.3, "screening": 0.162, "electrons": "20 σ, 20 π, 4 δ", "spin": 4, "S²": 6.01, "highest_filled_level_eV": -3.44, "dipole_D": -3.73, "spin_in_other_methods": {"LDA": 2, "MP2": 0}, "next_configuration_eV": 0.31, "starts_tried": 18}, {"distance_Å": 0.35, "screening": 0.127, "electrons": "20 σ, 20 π, 4 δ", "spin": 0, "S²": 0.0, "highest_filled_level_eV": -4.21, "dipole_D": -2.55, "starts_tried": 7}, {"distance_Å": 0.4, "screening": 0.101, "electrons": "20 σ, 20 π, 4 δ", "spin": 0, "S²": 0.0, "highest_filled_level_eV": -4.99, "dipole_D": -1.71, "starts_tried": 7}, {"distance_Å": 0.45, "screening": 0.081, "electrons": "20 σ, 20 π, 4 δ", "spin": 0, "S²": 0.0, "highest_filled_level_eV": -5.12, "dipole_D": -1.34, "starts_tried": 5}, {"distance_Å": 0.5, "screening": 0.0666, "electrons": "20 σ, 20 π, 4 δ", "spin": 0, "S²": 0.0, "highest_filled_level_eV": -5.31, "dipole_D": -0.78, "starts_tried": 5}, {"distance_Å": 0.6, "screening": 0.0457, "electrons": "20 σ, 20 π, 4 δ", "spin": 0, "S²": 0.0, "highest_filled_level_eV": -6.08, "dipole_D": 3.71, "starts_tried": 6}, {"distance_Å": 0.7, "screening": 0.0294, "electrons": "20 σ, 20 π, 4 δ", "spin": 0, "S²": 0.0, "highest_filled_level_eV": -6.17, "dipole_D": 4.73, "starts_tried": 7}, {"distance_Å": 0.8, "screening": 0.0188, "electrons": "20 σ, 20 π, 4 δ", "spin": 0, "S²": 0.0, "highest_filled_level_eV": -5.87, "dipole_D": 3.63, "starts_tried": 8}, {"distance_Å": 0.9, "screening": 0.0125, "electrons": "20 σ, 20 π, 4 δ", "spin": 0, "S²": 0.0, "highest_filled_level_eV": -5.54, "dipole_D": 2.81, "next_configuration_eV": 0.78, "starts_tried": 8}, {"distance_Å": 1.0, "screening": 0.00867, "electrons": "21 σ, 19 π, 4 δ", "spin": 2, "S²": 2.01, "highest_filled_level_eV": -4.98, "dipole_D": 1.3, "next_configuration_eV": 0.28, "starts_tried": 17}, {"distance_Å": 1.1, "screening": 0.00589, "electrons": "22 σ, 18 π, 4 δ", "spin": 2, "S²": 2.01, "highest_filled_level_eV": -5.51, "dipole_D": 1.27, "next_configuration_eV": 0.77, "starts_tried": 15}, {"distance_Å": 1.2, "screening": 0.00389, "electrons": "22 σ, 18 π, 4 δ", "spin": 2, "S²": 2.01, "highest_filled_level_eV": -5.46, "dipole_D": 1.61, "next_configuration_eV": 1.0, "starts_tried": 15}, {"distance_Å": 1.3, "screening": 0.00241, "electrons": "22 σ, 18 π, 4 δ", "spin": 2, "S²": 2.01, "highest_filled_level_eV": -4.85, "dipole_D": 1.8, "next_configuration_eV": 0.54, "starts_tried": 17}, {"distance_Å": 1.4, "screening": 0.00131, "electrons": "22 σ, 18 π, 4 δ", "spin": 2, "S²": 2.01, "highest_filled_level_eV": -4.46, "dipole_D": 2.01, "next_configuration_eV": 0.18, "starts_tried": 17}, {"distance_Å": 1.5, "screening": 0.000492, "electrons": "22 σ, 19 π, 3 δ", "spin": 2, "S²": 2.01, "highest_filled_level_eV": -4.76, "dipole_D": 2.54, "spin_in_other_methods": {"Hartree–Fock": 4}, "next_configuration_eV": 0.06, "starts_tried": 20}, {"distance_Å": 1.6, "screening": -0.000128, "electrons": "22 σ, 19 π, 3 δ", "spin": 2, "S²": 2.01, "highest_filled_level_eV": -4.73, "dipole_D": 2.8, "spin_in_other_methods": {"Hartree–Fock": 4}, "next_configuration_eV": 0.23, "starts_tried": 22}, {"distance_Å": 1.8, "screening": -0.000864, "electrons": "22 σ, 19 π, 3 δ", "spin": 2, "S²": 2.01, "highest_filled_level_eV": -4.74, "dipole_D": 3.46, "spin_in_other_methods": {"Hartree–Fock": 4}, "next_configuration_eV": 0.41, "starts_tried": 27}]}, "convergence_with_the_basis": [{"distance_Å": 0.3, "r²SCAN_eV": {"double_zeta": 3610.2, "triple_zeta": 3571.2, "quadruple_zeta": 3568.7}, "triple_over_quadruple_in_%": 0.1}, {"distance_Å": 0.7, "r²SCAN_eV": {"double_zeta": 281.4, "triple_zeta": 277.4, "quadruple_zeta": 277.1}, "triple_over_quadruple_in_%": 0.1}, {"distance_Å": 1.1, "r²SCAN_eV": {"double_zeta": 36.5, "triple_zeta": 35.41, "quadruple_zeta": 35.33}, "triple_over_quadruple_in_%": 0.2}, {"distance_Å": 1.5, "r²SCAN_eV": {"double_zeta": 2.361, "triple_zeta": 2.167, "quadruple_zeta": 2.164}, "triple_over_quadruple_in_%": 0.2}], "against_VASP": {"about": "How close VASP's PAW files can come. These are other runs than those above: r²SCAN without spin and with Fermi smearing of 0.3 eV, for the pair and its atoms, so that both codes treat spin and occupations alike. The values are free energies. VASP had its PBE-made files, a cubic box of 11 Å and the stated cutoff. Its error is against PySCF with all electrons, and includes those of its frozen cores, its overlapping spheres, its cutoff and its box, and that of PySCF's basis. The box's reached 3.5% in tests with Cs, at 3 eV. VASP's error is given as a percentage only where the all-electron repulsion is over 3 eV. A null is a run that didn't converge or finish, as VASP's may not where its spheres overlap far.", "values": [{"distance_Å": 0.8, "all_electrons_eV": 154.2, "VASP_eV": {"Cl and Co at 400 eV": 114.9, "Cl and Co_pv at 400 eV": 137.6, "Cl_h and Co_sv_GW at 900 eV": 108.8}, "error_in_%": {"Cl and Co at 400 eV": -25.5, "Cl and Co_pv at 400 eV": -10.7, "Cl_h and Co_sv_GW at 900 eV": -29.4}}, {"distance_Å": 0.9, "all_electrons_eV": 90.59, "VASP_eV": {"Cl and Co at 400 eV": 75.37, "Cl and Co_pv at 400 eV": 83.16, "Cl_h and Co_sv_GW at 900 eV": 69.7}, "error_in_%": {"Cl and Co at 400 eV": -16.8, "Cl and Co_pv at 400 eV": -8.2, "Cl_h and Co_sv_GW at 900 eV": -23.1}}, {"distance_Å": 1.0, "all_electrons_eV": 55.76, "VASP_eV": {"Cl and Co at 400 eV": 51.43, "Cl and Co_pv at 400 eV": 53.09, "Cl_h and Co_sv_GW at 900 eV": 47.19}, "error_in_%": {"Cl and Co at 400 eV": -7.8, "Cl and Co_pv at 400 eV": -4.8, "Cl_h and Co_sv_GW at 900 eV": -15.4}}, {"distance_Å": 1.1, "all_electrons_eV": 34.12, "VASP_eV": {"Cl and Co at 400 eV": 34.97, "Cl and Co_pv at 400 eV": 34.59, "Cl_h and Co_sv_GW at 900 eV": 31.54}, "error_in_%": {"Cl and Co at 400 eV": 2.5, "Cl and Co_pv at 400 eV": 1.4, "Cl_h and Co_sv_GW at 900 eV": -7.6}}, {"distance_Å": 1.2, "all_electrons_eV": 20.19, "VASP_eV": {"Cl and Co at 400 eV": 21.98, "Cl and Co_pv at 400 eV": 21.4, "Cl_h and Co_sv_GW at 900 eV": 19.69}, "error_in_%": {"Cl and Co at 400 eV": 8.9, "Cl and Co_pv at 400 eV": 6.0, "Cl_h and Co_sv_GW at 900 eV": -2.5}}, {"distance_Å": 1.3, "all_electrons_eV": 11.05, "VASP_eV": {"Cl and Co at 400 eV": 12.34, "Cl and Co_pv at 400 eV": 12.02, "Cl_h and Co_sv_GW at 900 eV": 11.01}, "error_in_%": {"Cl and Co at 400 eV": 11.7, "Cl and Co_pv at 400 eV": 8.8, "Cl_h and Co_sv_GW at 900 eV": -0.3}}, {"distance_Å": 1.4, "all_electrons_eV": 5.026, "VASP_eV": {"Cl and Co at 400 eV": 5.763, "Cl and Co_pv at 400 eV": 5.634, "Cl_h and Co_sv_GW at 900 eV": 5.027}, "error_in_%": {"Cl and Co at 400 eV": 14.7, "Cl and Co_pv at 400 eV": 12.1, "Cl_h and Co_sv_GW at 900 eV": 0.0}}, {"distance_Å": 1.5, "all_electrons_eV": 1.116, "VASP_eV": {"Cl and Co at 400 eV": 1.503, "Cl and Co_pv at 400 eV": 1.438, "Cl_h and Co_sv_GW at 900 eV": 1.109}}, {"distance_Å": 1.6, "all_electrons_eV": -1.354, "VASP_eV": {"Cl and Co at 400 eV": -1.165, "Cl and Co_pv at 400 eV": -1.211, "Cl_h and Co_sv_GW at 900 eV": -1.361}}, {"distance_Å": 1.8, "all_electrons_eV": -3.697, "VASP_eV": {"Cl and Co at 400 eV": -3.658, "Cl and Co_pv at 400 eV": -3.669, "Cl_h and Co_sv_GW at 900 eV": -3.699}}, {"distance_Å": 2.0, "all_electrons_eV": -4.252, "VASP_eV": {"Cl and Co at 400 eV": -4.231, "Cl and Co_pv at 400 eV": -4.237, "Cl_h and Co_sv_GW at 900 eV": -4.25}}]}, "run_times": ["a free atom's levels in PySCF, in r²SCAN and then Hartree–Fock, to choose its frozen core, 2 runs (1 atoms): 2 to 7 s each on 16 vCPUs (AMD EPYC).", "all-electron runs of a free atom in PySCF: a search of its configurations in r²SCAN, and then LDA, PBE0, ωB97M-V, Hartree–Fock, MP2 and CCSD(T), 2 runs (1 atoms): 9 to 148 s each on 16 vCPUs (AMD EPYC, Intel Xeon).", "all-electron runs of the pair at each distance in PySCF: a search of its configurations in r²SCAN, and then LDA, PBE0, ωB97M-V, Hartree–Fock, MP2 and CCSD(T) (2 atoms): 2,798 s on 16 vCPUs (AMD EPYC).", "a search of the pair's configurations, in all-electron Hartree–Fock in PySCF (2 atoms): 671 s on 16 vCPUs (AMD EPYC).", "all-electron runs of a free atom in PySCF, from each high-spin filling of its s and d orbitals: r²SCAN, LDA, PBE0, ωB97M-V, Hartree–Fock, MP2 and CCSD(T) (1 atoms): 153 s on 16 vCPUs (Intel Xeon).", "all-electron r²SCAN single points without spin in PySCF, of the pair and its atoms (2 atoms): 60 s on 16 vCPUs (AMD EPYC)."]}